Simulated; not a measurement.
{"step": "Ru(C2H5)Cp(CO)2* + O* → Ru(C2H5)(CO)2* + cyclo[CH(O)CHCHCHCH]*", "covered_by": "O*, 8 in the cell, or 5.0 a nm²", "abbreviations": {"Cp": "cyclopentadienyl, C5H5"}, "face": "Ru(0001)", "about": "Part of a network of reactions for the thermal atomic layer deposition of Ru on itself. The slab was cut from the crystal at rev-vdW-DF2's lattice (a = 2.711, c = 4.276 Å), and is 6.4 Å thick, with its lowest 50% of atoms held. In rev-vdW-DF2's tests of this slab with Cl, CO and an adatom, a finer k-mesh than the energies' moved an energy of adsorption by up to 0.01 eV (0.5%), a wider cell (where the site was the same) by 0.01 eV (0.6%), and more held layers by 0.07 eV (3.3%), where the percentages are of those energies' mean size.", "method": "Plane-wave PAW DFT in our DFT code. rev-vdW-DF2 made the structures and vibrations, from starts that learned potentials proposed, and r²SCAN+rVV10, optB88-vdW and RPBE are single points on those structures. optB88-vdW is close kin to rev-vdW-DF2, so their agreement shows little. RPBE has no dispersion, so it binds large fragments too weakly, to the slab and to each other. A star marks what is adsorbed. Energies are electronic, with no zero-point energy unless they say so. PET-MAD ran with D3 dispersion. The slab is Ru100, with its lowest 50 atoms held, in a cell of 1.59 nm² by 25 Å, with a dipole correction. Its k-mesh is 2×2 shifted for structures and 3×3 shifted for energies, which are extrapolated from a Gaussian smearing of 0.2 eV. Each energy had a search for lower electronic states. rev-vdW-DF2's also tested for a magnet, and the other methods have spin only where it found one. In a bond or a structure the slab's atoms are marked (s) and the layer's (l), and z is from the slab's highest atom under the layer alone. Atoms count as bonded within 1.22 times the sum of their covalent radii plus 0.1 Å, and hollows of different stacking aren't told apart. Wavenumbers are with the slab held still, so by the reduced mass the stretch of a bond to one of its atoms is too low, by up to about half where that atom is much the lighter. The layer is held still too, so the stretch of a heavy atom's bond to one of its light atoms can be several times too low. The layer's copies are spectators, and whatever the equation names is added to them. Every structure has that same count, which stay whole on the slab but are arranged anew, and its energy is taken against the layer alone, as its own search arranged it, which needn't be the lowest way. What is added can squeeze the spectators into the rest of a small cell, which can cost more than on a wide face at this coverage. Only a metal atom that is added, bare or in a complex, may bond to spectators, and not if one of its ligands is their like. Any other bond to one counts as another species, and so as another step. Whether such a layer would form, or last at a process's temperature, isn't tested here. Each reactant and product is at its lowest found, in a cell of its own with the whole layer. But Ru(C2H5)Cp(CO)2* was sought by landing the free molecule, so a lower form may lie behind a barrier. A path may pass through such a form, and the values still count from the given one.", "the_layer_alone_in_rev-vdW-DF2": {"copies_by_their_bonds": {"O to 3 Ru": 8}}, "search": "The learned potential PET-MAD began 64 scans, and refined the lowest. DFT tried 3 of its lowest paths, and a lower one may exist. Moves between sites, of the spectators too, are taken to be faster than the step.", "known_errors": ["Against 15 barriers of small molecules on Ru, Rh, Ir and NiAl, derived from measurements (three are those of functionals that match molecular beams, one of them RPBE), the mean absolute error was 0.41 eV (46% of the mean size) in rev-vdW-DF2, 0.50 (55%) in r²SCAN+rVV10, 0.35 (39%) in optB88-vdW and 0.16 (18%) in RPBE. On average rev-vdW-DF2 put the 7 from the gas 0.56 eV (77%) too low, the 5 splittings on the surface 0.29 eV (31%) too low and the 3 recombinations 0.28 eV (22%) too high. In rev-vdW-DF2, 29 differences between them of over 0.2 eV (0.87 on average) were 58% off, and 86% had the right sign. So rev-vdW-DF2 missed our pass mark (0.2 eV and 25%, with differences under 50% off and 85% right in sign). RPBE met it. Trends between faces are barely tested. No measured case had a halogen, a precursor or a large ligand, or was on Mo or a silicide.", "In all 26 whole reactions that were checked against tabulated enthalpies (of metal halides, carbonyls and RuO₄), all four methods put the way from the gaseous precursor to the film too far uphill, by a mean 1.6 to 1.9 eV a molecule (47% to 57% of the mean size). Their spread doesn't show this error, and how it's shared among the steps is unknown.", "That check is of clean faces. Among spectators only two values were checked, water's binding among O on Ru and CO's barrier to burning among O on Rh (with 0.44 of a layer, against the measured 0.5), and the mean absolute error was 0.18 eV (20% of the mean size) in rev-vdW-DF2, 0.33 (37%) in r²SCAN+rVV10, 0.18 (21%) in optB88-vdW and 0.27 (30%) in RPBE. These are too few for a pass.", "A lower arrangement may exist. A fragment that is no step's reactant has seldom had such a start.", "Of 161 random states and tops on covered faces, a search twice as long from another seed found one lower by over 0.1 eV for 29 (18%), by 1.12 eV at most, and only a higher one for 25. It found one for 1 of the 2 that had none.", "In 14 random cases with no spin in the narrower cells, VASP's r²SCAN+rVV10 gave the saddles' heights over their two ends within 0.008 eV of this program's on average (1.0% of their mean size), and 0.04 eV at worst."], "outcome": "On the lowest proposed path DFT couldn't converge this step's saddle, so the barrier is only an estimate, which may be too high or too low. The top is no stationary point: DFT relaxed it with its reacting coordinates held where PET-MAD's path was highest, and with springs on any other bond within the adsorbate that was about to part. An earlier saddle, 0.30 eV lower in rev-vdW-DF2, changes how the reactants are bound, and this top is from a further search that began beyond it. ", "in_rev-vdW-DF2": {"apart": {"Ru(C2H5)Cp(CO)2*": "Ru to 3 Ru; C to 3 Ru; O to 1 Ru; C to 1 Ru", "O*": "O to 3 Ru"}, "at_the_top": {"bonds_to_the_slab_Å": {"Ru1–Ru(s)": [2.54, 2.69, 2.82], "C13–Ru(s)": [2.3], "C15–Ru(s)": [2.29], "C17–Ru(s)": [2.48], "C21–Ru(s)": [2.07, 2.29], "O22–Ru(s)": [2.27], "O23–Ru(s)": [2.03, 2.04, 2.07]}, "own_bonds_Å": {"Ru1–C2": 2.08, "C2–C5": 1.51, "C9–C11": 1.4, "C11–C13": 1.44, "C13–C15": 1.47, "C9–C17": 1.42, "C15–C17": 1.43, "Ru1–C19": 1.96, "C19–O20": 1.15, "Ru1–C21": 2.01, "C21–O22": 1.23}, "bader_charge_e": -1.16, "bader_charges_e": {"Ru1": 0.49, "C2": -0.14, "C5": 0.03, "C9": -0.02, "C11": -0.05, "C13": -0.14, "C15": -0.14, "C17": -0.07, "C19": 0.95, "O20": -1.09, "C21": 0.48, "O22": -1.07, "O23": -0.82}, "work_function_eV": {"the_layer_alone": 5.69, "with_it": 5.09}, "wavenumbers_cm-1": "35 44 66 79 81 93 109 120 132 140 149 158 164 214 220 243 269 287 316 321 335 337 356 397 402 439 488 541 562 572 601 749 774 793 807 826 833 877 893 957 971 998 1023 1049 1068 1080 1119 1194 1237 1288 1325 1350 1364 1379 1411 1416 1424 1522 1981 2726 2909 2951 2988 3016 3066 3089 3095 3140 3166", "to_the_nearest_spectators_Å": ["H16–O(l) 2.06", "H4–O(l) 2.58", "C15–O(l) 2.66"]}}, "notes": ["Some of the clean face's values are from a cell of another width.", "The clean face's top is no saddle."], "run_times": ["a search for a fragment's layers with the learned potential PET-MAD (137 atoms): 3,325 s on 16 vCPUs (AMD EPYC).", "anneals by molecular dynamics, and relaxations with a learned potential, and not DFT (108 atoms): 91 s on one shared H100.", "relaxations with a learned potential, and not DFT (108 atoms): 1 s on one shared H100.", "rev-vdW-DF2 relaxation of a slab in our DFT code, 4 runs (108 atoms): 76 to 169 s each on 16 vCPUs (AMD EPYC).", "rev-vdW-DF2 single point on a slab in our DFT code, with a search for lower electronic states, 4 runs (108 to 131 atoms): 48 to 1,278 s each on 16 vCPUs (AMD EPYC).", "a search for a fragment's poses with the learned potential PET-MAD (122 atoms): 853 s on 16 vCPUs (AMD EPYC).", "a search for a step's saddles with the learned potential PET-MAD, 3 runs (123 to 131 atoms): 6,517 to 7,039 s each on 16 vCPUs (AMD EPYC, Intel Xeon).", "a search for a fragment's poses among spectators with the learned potential PET-MAD (130 atoms): 1,267 s on 16 vCPUs (AMD EPYC).", "rev-vdW-DF2 search for a saddle and its ends in our DFT code, with the learned potential PET-MAD choosing the steps, 2 runs (131 atoms): 3,070 to 11,220 s each on 16 vCPUs (AMD EPYC).", "r²SCAN+rVV10 single point on a slab in our DFT code, with a search for lower electronic states, 2 runs (108 to 131 atoms): 403 to 1,644 s each on 16 vCPUs (AMD EPYC, Intel Xeon).", "optB88-vdW single point on a slab in our DFT code, with a search for lower electronic states, 2 runs (108 to 131 atoms): 111 to 336 s each on 16 vCPUs (AMD EPYC, Intel Xeon).", "RPBE single point on a slab in our DFT code, with a search for lower electronic states, 2 runs (108 to 131 atoms): 74 to 154 s each on 16 vCPUs (AMD EPYC, Intel Xeon).", "rev-vdW-DF2 force constants of an adsorbate by finite differences in our DFT code, 4 runs (131 atoms): 1,532 to 2,984 s each on 16 vCPUs (AMD EPYC, Intel Xeon)."]}